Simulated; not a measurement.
{"formula": "BiMgVO5", "space_group": "P2_1/c", "property": "point defect", "of": {"defect": "Al on Mg's site"}, "method": {"name": "HSE06 supercell at one k-point, with the atoms held where r²SCAN left them after a search in PBEsol, and corrected for its size", "program": "VASP 6.6.1, with our DFT code for the band gap and the permittivities, and pydefect 0.10.1 for the correction"}, "notes": ["Charges from +1 to −1 were calculated, in a supercell of 96 atoms whose images lie 10.4 Å apart. There, at one mean-value k-point, away from Γ, VASP relaxed ten defect structures with PBEsol, and then, with r²SCAN, the best at each charge that the defect held. A relaxation stops, often at its first step in the second functional, once it is predicted to gain under 4 meV more in the first or 8 meV in the second, and that gain is counted. One that runs out of steps may have up to 50 meV left. The size correction (after Kumagai and Oba) uses a static permittivity of 9 to 22 by axis.", "Only the nearest neighbours are listed, so longer bonds may be left out.", "In such a compound of Bi and V, HSE06's gap may be too wide as well as too narrow, and the levels' depths err with it.", "The remaining notes are on the crystal's structure and ground state.", "With spin–orbit coupling a gap in r²SCAN is usually too narrow, so it needn't be nearer the real one than the gap without."], "caution": "Some of these results are doubtful; see the notes after them.", "values": {"host_band_gap_eV": 4.4, "stable_charges": [1, 0], "further_charges_may_be_stable": true, "transition_levels": [{"charges": "+1/0", "above_valence_band_eV": 3.2, "below_conduction_band_eV": 1.2}]}, "structure": {"cell": {"a": 5.31, "b": 11.605, "c": 7.847, "beta": 113.03}, "sites": [["Bi", "4e", 0.0656, 0.0947, 0.1796], ["Mg", "4e", 0.4491, 0.079, 0.8236], ["V", "4e", 0.1897, 0.6492, 0.9732], ["O", "4e", 0.1493, 0.1729, 0.6311], ["O", "4e", 0.2373, 0.0261, 0.9837], ["O", "4e", 0.2569, 0.5731, 0.1741], ["O", "4e", 0.2958, 0.5699, 0.8261], ["O", "4e", 0.3261, 0.7145, 0.5155]], "relaxed_in": "r²SCAN", "starting_structure": "a calculated one from the Materials Project"}, "ground_state": {"method": "r²SCAN", "program": "our DFT code", "energy_above_hull_meV_per_atom": 0, "magnetic_order": "none"}, "notes_on_the_results": {"notes": ["VASP then ran HSE06 on three of the defect's structures and on the perfect cell, with the atoms held. Those are the states that were stable in r²SCAN or might become so, and the hybrid hasn't tested any other charge. The valence-band top is the perfect cell's highest level, moved by r²SCAN's step from its k-point to the true top, and the gap of 4.4 eV is HSE06's by our DFT code. These values leave out spin–orbit coupling, which narrows the ground state's gap by 0.11 eV.", "As the Fermi level rises through the gap, the defect's charge goes from +1 to 0. (+1/0) lies 3.20 eV above the valence-band top and 1.20 eV below the conduction-band bottom. No negative state was found to be stable in the gap (but no starting structure put a second electron into the first one's distortion).", "Counting from the valence-band top, the study from r²SCAN's energies, in the same gap, has (+1/0) at 3.26 eV. That study's energy at a charge of 0 isn't plain r²SCAN's, whose self-interaction tends to spread a carrier. The trapped electron's energy is taken from its orbital, as calculated in the same structure without that carrier.", "At a charge of +1, it has 6 O at 1.88 to 1.98 Å, where Mg had 6 O at 2.03 to 2.14 Å. At a charge of 0, with one unpaired electron and 92% of the atoms' spin on one V, it has 6 O at 1.82 to 2.00 Å, where Mg had 6 O at 2.03 to 2.14 Å.", "With self-interaction taken out, the study in r²SCAN traps an electron 1.14 eV from the conduction-band bottom, at a charge of 0. Methods can differ by half an eV or more on such a carrier, even on one structure.", "At a charge of −1 the extra electrons spread widely from each of the search's usual starting structures that settled in PBEsol, whose conduction band lies too low. So four distorted starting structures were relaxed again at a k-point where that band lies 0.11 eV higher. None gave a settled structure with those electrons localised in the gap. A DX centre isn't ruled out.", "The remaining notes are on the crystal's structure and ground state.", "Learned potentials relaxed some other structures of this formula and put them higher, and DFT didn't calculate them, so one may still be lower.", "The ground state's band edges weren't searched for again with spin–orbit coupling, so its gap with that may be too wide.", "Without spin–orbit coupling, a wide gap in r²SCAN of an oxide of Bi is typically within about 10% of the measured edge of absorption."], "on_the_method": {"known_error": "Twenty donors' levels were 0.13 eV from measured ones on average, but the eight deeper than 0.1 eV were 0.3 off and the worst 1.2."}}, "run_times": {"this_property": ["Our DFT code, r²SCAN single point (32 atoms, 24 k-points): 20 s on 4 vCPUs (AMD EPYC).", "Our DFT code, HSE06 single point with band energies (32 atoms, 12 k-points, bands at 5 k-points): 3.6 min on 16 vCPUs (AMD EPYC).", "Our DFT code, r²SCAN single point with band energies (32 atoms, 48 k-points, bands at 4 k-points): 12 s on 16 vCPUs (AMD EPYC).", "Our DFT code, r²SCAN DFPT Γ-point phonons, permittivity and Born charges with their ground state (32 atoms, 24 k-points, further k-points of its own for the field's response): 99 s on 16 vCPUs (AMD EPYC).", "pydefect, finite-size charge corrections, 17 runs: 2 to 4 s each on 4 vCPUs, summing to 42 s.", "Its runs, timed or not, include those on the perfect crystal, and the semilocal search for the defect's structures."]}}